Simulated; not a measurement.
{"material": "amorphous Si₆₀K₂₁Ca₁₉ oxide", "family": "silicate glasses and oxynitrides", "design": {"base": "Si", "second": "K", "second_percent": 21, "third": "Ca", "third_percent": 19, "fourth": null, "fourth_percent": 0, "nitrogen": 0}, "nominal_atomic_percent": {"Ca": 7.62, "K": 8.42, "O": 59.92, "Si": 24.05}, "method": "The learned potential PET-MAD-S 1.6 cooled 6 melts of about 99 atoms (starting temperature 3400 to 4200 K) at 75 to 92 K/ps, with its pressure corrected to DFT's, to 45% of their starting temperature, and then to 300 K in a few ps. r²SCAN+rVV10 then relaxed each glass's atoms and volume at 0 K. Springs kept the hot anions from pairing. So fast a quench leaves more disorder than a real glass has, and the composition may really crystallise or unmix. VASP then calculated the cells in r²SCAN+rVV10 at one k-point, without spin. A cell counts as relaxed if no force is over 0.15 eV/Å. A learned potential proposes how the ions follow a strain or a field, and directions in which it slides are pinned. That can leave one cell's modulus a fifth too high. The moduli are Voigt's averages, an upper bound. Neighbours are counted within 1.32 times the cation's usual distance to its three nearest anions, and their means are over the cations. The mean bond length averages each kind of bond's median. The formation energy is from the elements' crystals and molecules, whose runs had their own cutoff and k-meshes, with no correction. The electrons' responses are plain r²SCAN's. The spectrum is of independent electrons on a finer mesh, with the empty bands raised by HSE06's shift. Tauc's line is fitted where α is 30,000 to 200,000 per cm, and no gap is given where it ends well below the cells' lowest transitions. The index is at 633 nm, from ε∞ in a finite field, with that spectrum's dispersion.", "check_against_measurements": {"summary": "Against measurements on dense films and bulk glasses of oxides and oxynitrides, this method's mean error, and its root-mean-square error in a change, were: density 1% low and 5% (45 cases); Young's modulus 18% low and 21% (29 cases); index 1% high and 3% (34 cases); dielectric constant κ 3% low and 37% (76 cases); Tauc gap 13% low and 23% (31 cases, and 1 with no value). Over amorphous materials of all sorts, they were 1% high and 2% for 50 bond lengths, and 1% high and 13% for 53 coordination numbers. No formation energy or thermal conductivity was compared.", "properties": {"density": {"bar": "met", "least_change_taken_as_resolved": "12%"}, "Young's modulus": {"bar": "missed, with an error in a change of 21% (23% among films), against a bar of 11% and 64% for predicting no change", "least_change_taken_as_resolved": "26%"}, "refractive index": {"bar": "missed, with an error in a change of 4.1% among films, against a bar of 3.5% and 19% for predicting no change", "least_change_taken_as_resolved": "7%"}, "dielectric constant κ": {"bar": "missed, with an error in a change of 37% (45% among films), against a bar of 15% and 90% for predicting no change", "least_change_taken_as_resolved": "57%"}, "Tauc gap": {"bar": "missed, with an error in a change of 23%, against a bar of 9% and 39% for predicting no change", "least_change_taken_as_resolved": "26%"}, "mean bond length": {"bar": "missed, with an error in a change of 2.7% among films, against a bar of 2% and 22% for predicting no change", "least_change_taken_as_resolved": "4%"}, "mean coordination number": {"bar": "missed, with an error in a change of 13% (15% among films), against a bar of 10% and 69% for predicting no change", "least_change_taken_as_resolved": "17%"}}}, "density_g_per_cm3": {"mean": 2.436, "standard_error": 0.061, "cells": 6}, "youngs_modulus_gpa": {"mean": 53.734, "standard_error": 3.692, "cells": 6}, "refractive_index": {"mean": 1.541, "standard_error": 0.015, "cells": 4}, "static_dielectric_constant": {"mean": 6.625, "standard_error": 0.27, "cells": 4}, "tauc_gap_ev": {"mean": 6.214, "standard_error": 0.038, "cells": 4}, "mean_coordination": {"mean": 4.966, "standard_error": 0.06, "cells": 6}, "mean_bond_length_angstrom": {"mean": 2.161, "standard_error": 0.016, "cells": 6}, "formation_energy_ev_per_atom": {"mean": -2.969, "standard_error": 0.004, "cells": 6}, "reuss_lower_bound_on_youngs_modulus_gpa": 45.807, "neighbours": {"Ca": {"O": {"number": 5.733, "median_distance_angstrom": 2.368}}, "K": {"O": {"number": 7.02, "median_distance_angstrom": 2.869}}, "O": {"Ca": {"number": 0.725, "median_distance_angstrom": 2.368}, "K": {"number": 0.986, "median_distance_angstrom": 2.869}, "Si": {"number": 1.61, "median_distance_angstrom": 1.635}}, "Si": {"O": {"number": 4.007, "median_distance_angstrom": 1.635}}}, "spectrum": {"note": "Near and below the gap it includes the defect states that so fast a quench leaves.", "photon_energy_ev": [5.2, 5.7, 6.2, 6.7, 7.2, 7.7, 8.2, 8.7, 9.2], "epsilon_2": [0.0, 0.006, 0.028, 0.085, 0.189, 0.314, 0.549, 0.901, 1.296]}, "notes_on_the_results": {"remarks": ["HSE06's highest filled and lowest empty levels at Γ, which may be a defect's, lie 5.71, 5.39, 5.57, 5.01 eV apart in the cells. It puts the six levels on each side of the gap 1.09 eV further apart, on average, than r²SCAN does.", "Tauc's line is fitted to the cells' mean r²SCAN spectrum of independent electrons, raised by that much, where α is 30,000 to 200,000 cm⁻¹. α first reaches 10,000 cm⁻¹ at 6.45 eV and 100,000 cm⁻¹ at 8.00 eV.", "The cells' own indices are 1.557, 1.494, 1.560, 1.550, and those cells' mean density is 2.495 g/cm³."]}, "run_times": ["melt and quench on the learned potential PET-MAD-S 1.6 (with VASP's single points, to correct its pressure), 6 runs (97 to 101 atoms): 4,180 to 4,886 s each on 4 vCPUs (Intel Xeon).", "r²SCAN+rVV10 relaxation in VASP, 6 runs (97 to 101 atoms): 329 to 1,435 s each on 16 vCPUs (AMD EPYC, Intel Xeon).", "r²SCAN response to a field in VASP, 4 runs (97 to 101 atoms): 962 to 2,246 s each on 16 vCPUs (AMD EPYC, Intel Xeon).", "r²SCAN response to a field in VASP (again, by damped steps, as the Born charges had missed their sum rule), 2 runs (98 to 100 atoms): 1,290 to 2,530 s each on 16 vCPUs (AMD EPYC, Intel Xeon).", "r²SCAN+rVV10 force constants in VASP, 4 runs (97 to 101 atoms): 521 to 732 s each on 16 vCPUs (AMD EPYC, Intel Xeon).", "r²SCAN+rVV10 elastic constants in VASP, 6 runs (97 to 101 atoms): 994 to 1,641 s each on 16 vCPUs (AMD EPYC).", "HSE06 levels in VASP, 4 runs (97 to 101 atoms): 164 to 233 s each on 16 vCPUs (AMD EPYC, Intel Xeon).", "r²SCAN optical spectrum in VASP, 4 runs (97 to 101 atoms): 440 to 1,140 s each on 16 vCPUs (AMD EPYC, Intel Xeon)."]}